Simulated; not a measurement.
{"series": "Li in the voids of amorphous equal alloys of Ru", "what_changes": "the other metal", "about": "These values are gathered from the members' own records, and the series may have further members that aren't given here. A pair of members is compared in the methods that have both. The methods disagree on it if two put it in opposite orders, each by more than any stated margin, and it's otherwise too close to tell if one is within that margin. Signs are counted likewise. A percentage is null where the mean size is within the margin. Agreement between methods doesn't show that they're right.", "quantities": [{"quantity": "the mean solution energy of an extra atom that was put into a void, against its element, in eV", "methods_and_checks": ["Plane-wave PAW DFT, on paths that a learned potential proposed, in cells of 100 to 120 atoms that learned potentials quenched. The other methods are single points on them, and PBEsol's and RPBE's are scaled to their own volumes. This missed its check. In 16 scored cases in glasses of metals alone, the main method's mean barrier was on average 48% from the measured activation energy of diffusion (Hahn et al., 1987; Dörner and Mehrer, 1991; Sharma et al., 1994; Faupel et al., 2003; Rigoni et al., 2024), and too low in all, where our mark was 20%. So these single hops' barriers and rates shouldn't be taken for those of long-range diffusion. Changes between guests in one glass were off by a mean of 0.18 eV, or 65% of their measured size, and 8 of the 8 over 0.3 eV had the right sign. Ag's mean barrier in CuZr was 32% over a doubtful measurement that we had set aside beforehand. No solution energy was checked. Sites differ, so in nitrides and carbides a case's mean solution energy has a standard error of about 0.24 eV (34% of its typical size), and its mean barrier one of 0.23 eV (18%). In other hosts those are 0.16 eV (26%) and 0.18 eV (16%)."], "members": [{"member": "amorphous Ru₅₀Ti₅₀", "note": "In 1 of 6 places it took a host atom's site. Its record has doubts on 1 of 6 places.", "r²SCAN": 0.65, "PBEsol": 0.58, "RPBE": 0.58}, {"member": "amorphous Ru₅₀Zr₅₀", "note": "In 2 of 6 places it took a host atom's site.", "PBEsol": 0.47, "RPBE": 0.47}, {"member": "amorphous Ru₅₀Ta₅₀", "note": "Its record has doubts on 1 of 6 places.", "PBEsol": 0.88, "RPBE": 0.89}]}, {"quantity": "the mean barrier of the lowest single hop that was found from where it came to rest, in eV", "methods_and_checks": ["Plane-wave PAW DFT, on paths that a learned potential proposed, in cells of 100 to 120 atoms that learned potentials quenched. The other methods are single points on them, and PBEsol's and RPBE's are scaled to their own volumes. This missed its check. In 16 scored cases in glasses of metals alone, the main method's mean barrier was on average 48% from the measured activation energy of diffusion (Hahn et al., 1987; Dörner and Mehrer, 1991; Sharma et al., 1994; Faupel et al., 2003; Rigoni et al., 2024), and too low in all, where our mark was 20%. So these single hops' barriers and rates shouldn't be taken for those of long-range diffusion. Changes between guests in one glass were off by a mean of 0.18 eV, or 65% of their measured size, and 8 of the 8 over 0.3 eV had the right sign. Ag's mean barrier in CuZr was 32% over a doubtful measurement that we had set aside beforehand. No solution energy was checked. Sites differ, so in nitrides and carbides a case's mean solution energy has a standard error of about 0.24 eV (34% of its typical size), and its mean barrier one of 0.23 eV (18%). In other hosts those are 0.16 eV (26%) and 0.18 eV (16%)."], "members": [{"member": "amorphous Ru₅₀Ti₅₀", "note": "In 1 of 6 places it took a host atom's site. Its record has doubts on 1 of 6 places.", "r²SCAN": 0.74, "PBEsol": 0.79, "RPBE": 0.73}, {"member": "amorphous Ru₅₀Zr₅₀", "note": "In 2 of 6 places it took a host atom's site.", "r²SCAN": 0.88, "PBEsol": 0.88, "RPBE": 0.84}, {"member": "amorphous Ru₅₀Ta₅₀", "note": "Its record has doubts on 1 of 6 places.", "r²SCAN": 0.88, "PBEsol": 0.88, "RPBE": 0.78}], "agreement": {"margin": 0.05, "all methods": {"on_each_member's_sign": {"agree": 3, "disagree": 0}, "on_each_pair's_order": {"agree": 1, "disagree": 0, "too_close_to_tell": 2}}, "PBEsol against r²SCAN": {"on_each_member's_sign": {"agree": 3, "disagree": 0}, "on_each_pair's_order": {"agree": 2, "disagree": 0, "too_close_to_tell": 1}, "mean_difference": 0.0167, "mean_absolute_difference_as_percent_of_the_mean_size": 2.0, "mean_absolute_difference_in_changes_between_members_as_percent_of_their_mean_size": 35.7}, "RPBE against r²SCAN": {"on_each_member's_sign": {"agree": 3, "disagree": 0}, "on_each_pair's_order": {"agree": 1, "disagree": 0, "too_close_to_tell": 2}, "mean_difference": -0.05, "mean_absolute_difference_as_percent_of_the_mean_size": 6.0, "mean_absolute_difference_in_changes_between_members_as_percent_of_their_mean_size": 64.3}}}, {"quantity": "the mean energy at that hop's top, against the guest's element, in eV", "methods_and_checks": ["Plane-wave PAW DFT, on paths that a learned potential proposed, in cells of 100 to 120 atoms that learned potentials quenched. The other methods are single points on them, and PBEsol's and RPBE's are scaled to their own volumes. This missed its check. In 16 scored cases in glasses of metals alone, the main method's mean barrier was on average 48% from the measured activation energy of diffusion (Hahn et al., 1987; Dörner and Mehrer, 1991; Sharma et al., 1994; Faupel et al., 2003; Rigoni et al., 2024), and too low in all, where our mark was 20%. So these single hops' barriers and rates shouldn't be taken for those of long-range diffusion. Changes between guests in one glass were off by a mean of 0.18 eV, or 65% of their measured size, and 8 of the 8 over 0.3 eV had the right sign. Ag's mean barrier in CuZr was 32% over a doubtful measurement that we had set aside beforehand. No solution energy was checked. Sites differ, so in nitrides and carbides a case's mean solution energy has a standard error of about 0.24 eV (34% of its typical size), and its mean barrier one of 0.23 eV (18%). In other hosts those are 0.16 eV (26%) and 0.18 eV (16%)."], "members": [{"member": "amorphous Ru₅₀Ti₅₀", "note": "In 1 of 6 places it took a host atom's site. Its record has doubts on 1 of 6 places.", "r²SCAN": 1.4, "PBEsol": 1.37, "RPBE": 1.31}, {"member": "amorphous Ru₅₀Zr₅₀", "note": "In 2 of 6 places it took a host atom's site.", "r²SCAN": 1.41, "PBEsol": 1.35, "RPBE": 1.31}, {"member": "amorphous Ru₅₀Ta₅₀", "note": "Its record has doubts on 1 of 6 places.", "r²SCAN": 1.8, "PBEsol": 1.77, "RPBE": 1.67}], "agreement": {"margin": 0.05, "all methods": {"on_each_member's_sign": {"agree": 3, "disagree": 0}, "on_each_pair's_order": {"agree": 2, "disagree": 0, "too_close_to_tell": 1}}, "PBEsol against r²SCAN": {"on_each_member's_sign": {"agree": 3, "disagree": 0}, "on_each_pair's_order": {"agree": 2, "disagree": 0, "too_close_to_tell": 1}, "mean_difference": -0.04, "mean_absolute_difference_as_percent_of_the_mean_size": 2.6, "mean_absolute_difference_in_changes_between_members_as_percent_of_their_mean_size": 7.5}, "RPBE against r²SCAN": {"on_each_member's_sign": {"agree": 3, "disagree": 0}, "on_each_pair's_order": {"agree": 2, "disagree": 0, "too_close_to_tell": 1}, "mean_difference": -0.107, "mean_absolute_difference_as_percent_of_the_mean_size": 6.9, "mean_absolute_difference_in_changes_between_members_as_percent_of_their_mean_size": 10.0}}}]}